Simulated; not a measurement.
{"formula": "Co2RhGa4", "space_group": "I4/mmm", "property": "orbital make-up of the electronic states", "method": {"name": "r²SCAN, with Löwdin's projections of the states", "program": "our DFT code", "known_error": "In our tests on 61 crystals, our DFT code and VASP agreed within 0.05 eV on a centre and 1 point on a share nine times in ten, but another choice of orbitals often changes a share by 10 to 60% of itself, and typically moves a centre by 0.1 eV, or by 0.3 for an early metal's d and 0.7 for a metal's p."}, "notes": ["Our DFT code projects the states on free atoms' orbitals, made orthogonal by Löwdin's method, and our own script averages over energy, so counts and shares are approximate.", "A shell's centre is the mean energy of the middle 80% of its filled states, over all its element's atoms, and its marks are the means around their 10% and 90% points. Its count includes its share of the bonds, so a formally empty shell has one too.", "Energies are from the Fermi level, and states are counted down to −12 eV, or −17 for Ga 4s and Ga 4p. A shell may have gaps between its marks, so its centre is a mean and needn't be a level. Weight in a distant band can pull a mark far out, and the centre too.", "Densities of states are of both spins, and are converged to about 5%, except beside narrow peaks and in dips. Those at the Fermi level are averaged over about 0.1 eV, so beside a steep edge they take in its tail.", "The rest of the states lies in shells that aren't named, such as most elements' outer s, or in no orbital, as between the atoms. Most metals' empty p shells aren't projected on, so their neighbours' counts and shares take in part of that weight.", "The remaining notes are on the crystal's structure and ground state.", "r²SCAN puts the magnetic metals Cr, Fe and Co too low in energy beside many of their compounds, so one that has been made can seem unstable, most of all where that element is among its competing phases.", "r²SCAN can give a metal moments that are too large, or that the real one lacks, and can choose the wrong order."], "values": {"filled_shells": {"Co 3d": {"electrons_per_atom": 8.0, "centre_eV": -2.12, "lower_mark_eV": -4.1, "upper_mark_eV": -1.0}, "Rh 4d": {"electrons_per_atom": 8.4, "centre_eV": -3.36, "lower_mark_eV": -5.8, "upper_mark_eV": -1.2}, "Ga 4s": {"electrons_per_atom": 1.0, "centre_eV": -7.64, "lower_mark_eV": -10.4, "upper_mark_eV": -4.1}, "Ga 4p": {"electrons_per_atom": 2.2, "centre_eV": -4.42, "lower_mark_eV": -8.9, "upper_mark_eV": -1.2}}, "states_at_the_fermi_level_per_eV_per_atom": 0.37, "mean_states_per_eV_per_atom_in_ranges_from_the_fermi_level": {"−1.5 to 0 eV": 0.76, "−0.3 to 0 eV": 0.28, "0 to 0.3 eV": 0.44, "0 to 1.5 eV": 0.46}, "shares_at_the_fermi_level_percent": {"Co 3d": 49, "Ga 4p": 31, "Rh 4d": 11, "Ga 4s": 4, "the rest": 5}, "states_at_the_fermi_level_per_eV_per_atom_of_its_element": {"Co 3d": 0.64, "Rh 4d": 0.28, "Ga 4s": 0.024, "Ga 4p": 0.2}}, "structure": {"cell": {"a": 5.849, "c": 5.654}, "sites": [["Co", "4c", 0, 0.5, 0], ["Rh", "2a", 0, 0, 0], ["Ga", "8f", 0.25, 0.25, 0.25]], "relaxed_in": "r²SCAN", "starting_structure": "a calculated one from the Alexandria database"}, "ground_state": {"method": "r²SCAN", "program": "our DFT code", "energy_above_hull_meV_per_atom": 64, "magnetic_order": "antiferromagnetic"}, "notes_on_the_results": {"notes": ["Within 1.5 eV of the Fermi level the density of states, per eV and atom and averaged over about 0.1 eV, is highest (2.23) at −1.40 eV. It stays above half of that from −1.73 to −1.18 eV, which reaches beyond those 1.5 eV. Within 1.5 eV of the Fermi level it is lowest (0.20) at −0.30 eV."]}, "run_times": {"this_property": ["Our DFT code, r²SCAN single point with density of states (7 atoms, 9×9×9 k-mesh, 16×16×16 k-mesh for the density of states, spin-polarised): 34 s on 16 vCPUs (AMD EPYC)."]}}